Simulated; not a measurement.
{"formula": "CeMnAsO", "space_group": "P4/nmm", "property": "altermagnetism and spin splitting", "method": {"name": "r²SCAN", "program": "dft", "known_error": "Its classing of a given order agreed with a second analysis for all 137 antiferromagnets in our tests, so it is as sure as the calculated order and structure."}, "notes": ["These values belong to the calculated collinear order, which may well not be the real one, and another order would have others.", "The remaining notes are on the crystal's structure and ground state.", "r²SCAN leaves the 4f electron of trivalent Ce at the Fermi level, which can make an insulator a metal. A partly filled 4f shell has several states in r²SCAN, and a calculation can end in one that is up to 0.1 eV per atom above the lowest.", "Beside the open 4f shell of trivalent Ce, Eu or Yb, the gap in r²SCAN usually opens at the 4f levels, and was 4 to 8 times too narrow in our tests on five oxides.", "r²SCAN can choose the wrong magnetic order, or give one to a crystal that really has none."], "caution": "The crystal's structure or ground state is in some doubt; see the notes after the results.", "values": {"is_altermagnet": false, "largest_spin_moment_within_a_sphere_μB": 3.86}, "measured": ["Measured: ordered moment 3.32 μB (for Mn, at 2 K, by neutron diffraction, on a powder)."], "structure": {"origin_choice": 2, "cell": {"a": 4.082, "c": 8.903}, "sites": [["Ce", "2c", 0.25, 0.25, 0.3672], ["Mn", "2a", 0.75, 0.25, 0], ["As", "2c", 0.25, 0.25, 0.8307], ["O", "2b", 0.75, 0.25, 0.5]], "relaxed_in": "r²SCAN", "starting_structure": "a calculated one from the Materials Project"}, "ground_state": {"method": "r²SCAN", "program": "dft", "energy_above_hull_meV_per_atom": 0, "magnetic_order": "antiferromagnetic"}, "notes_on_the_results": {"notes": ["In the calculated order, Mn spins are opposed in all of the Mn–Mn pairs at 2.89 Å and in none at 4.08 Å. In the calculated order, Ce spins are opposed in all of the Ce–Ce pairs at 3.73 Å and in none at 4.08 Å. The real crystal's pattern can be another.", "It isn't an altermagnet, since an inversion takes one spin's atoms to the other's, which makes the two spins' bands the same at every k-point. None of the orders that were searched is one.", "The remaining notes are on the crystal's structure and ground state.", "In its magnetic order, a distortion shifts atoms by up to 0.02 Å, which is averaged out in the structure that is given."]}}